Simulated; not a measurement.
{"formula": "AlGeP", "space_group": "P3m1", "property": "point defect", "of": {"defect": "O on P's site", "site": ["P", "1c", "2/3", "1/3", 0.4067]}, "method": {"name": "HSE06 supercell at one k-point, with the atoms held where r²SCAN left them after a search in PBEsol, and corrected for its size", "program": "VASP 6.6.1, with our DFT code for the band gap and the permittivities, our DFT code for the step to the valence-band top, and pydefect 0.10.1 for the correction", "known_error": "Twenty donors' levels were 0.13 eV from measured ones on average, but the eight deeper than 0.1 eV were 0.3 off and the worst 1.2. Any check of this hybrid's levels against measurement, here or in the notes, used r²SCAN's step from the supercell's highest filled level to the valence-band top. None was repeated with the hybrid's own step, which is used here. That step is calculated in our DFT code, and is taken to be the same in VASP."}, "notes": ["Only the nearest neighbours are listed, so longer bonds may be left out."], "structure": {"cell": {"a": 3.92, "c": 9.641}, "sites": [["Al", "1a", 0, 0, 0], ["Al", "1b", "1/3", "2/3", 0.3268], ["Ge", "1a", 0, 0, 0.7411], ["Ge", "1c", "2/3", "1/3", 0.6521], ["P", "1b", "1/3", "2/3", 0.0816], ["P", "1c", "2/3", "1/3", 0.4067]], "relaxed_in": "r²SCAN", "starting_structure": "a calculated one from the Alexandria database"}, "values": {"host_band_gap_eV": 1.29, "stable_charges": [0, -1], "transition_levels": [{"charges": "0/-1", "above_valence_band_eV": 0.45, "below_conduction_band_eV": 0.84}]}, "ground_state": {"method": "r²SCAN", "program": "our DFT code", "energy_above_hull_meV_per_atom": 63, "magnetic_order": "none"}, "notes_on_the_results": {"notes": ["Charges from +1 to −1 were calculated, in a supercell of 54 atoms whose images lie 11.8 Å apart. There, at one mean-value k-point, away from Γ, VASP relaxed 13 defect structures with PBEsol, and then, with r²SCAN, the best at each charge that the defect held. A relaxation stops, often at its first step in the second functional, once it is predicted to gain under 4 meV more in the first or 8 meV in the second, and that gain is counted. One that runs out of steps may have up to 50 meV left. The size correction (after Kumagai and Oba) uses a static permittivity of 11.3 to 11.4 by axis. Of two sites it is on the one that is lowest at a charge of +1, by 0.13 eV in PBEsol. Its other charges were started only there, and on another site its levels may differ.", "VASP then ran HSE06 on three of the defect's structures and on the perfect cell, with the atoms held. Those are the states that were stable in r²SCAN or might become so, and the hybrid hasn't tested any other charge. The valence-band top is the perfect cell's highest level, moved by HSE06's own step from its k-point to the true top, and the gap of 1.3 eV is HSE06's by our DFT code. The step from the perfect cell's highest filled level to the valence-band top is 0.24 eV, by two HSE06 runs in our DFT code on r²SCAN's structures: the perfect supercell at its one k-point, and the crystal's own cell on a k-mesh. Having only one k-point shifts that level, usually downwards through the exact exchange, and counting the step from it cancels that error.", "As the Fermi level rises through the gap, the defect's charge goes from 0 to −1. (0/−1) lies 0.45 eV above the valence-band top and 0.84 eV below the conduction-band bottom. No positive state was found to be stable in the gap (though the crossing (+1/0) lies only 0.04 eV inside the valence band).", "Counting from the valence-band top, the study from r²SCAN's energies, in the same gap, has (0/−1) at 0.46 eV.", "At a charge of 0, with one unpaired electron and 52% of the atoms' spin on one Ge, it has 3 Al at 1.93 Å, where P had 1 Ge at 2.37 Å and 3 Al at 2.39 Å (of which 1 Ge is now 3.10 Å away), and lies 0.6 Å off the site. At a charge of −1, it has 3 Al at 1.86 to 2.02 Å, where P had 1 Ge at 2.37 Å and 3 Al at 2.39 Å (of which 1 Ge is now 2.96 Å away), and lies 0.8 Å off the site.", "The remaining notes are on the crystal's structure and ground state.", "At its size, the gap in r²SCAN is typically 20 to 40% too narrow, by our tests, and can be under half the real one."]}, "run_times": {"this_property": ["Our DFT code, r²SCAN single point (6 atoms, 72 k-points): 6 s on 4 vCPUs (AMD EPYC).", "Our DFT code, HSE06 single point (6 atoms, 144 k-points): 27 s on 16 vCPUs (AMD EPYC).", "Our DFT code, r²SCAN single point with band energies (6 atoms, 144 k-points, bands at 4 k-points): 5 s on 4 vCPUs (AMD EPYC).", "Our DFT code, r²SCAN DFPT Γ-point phonons, permittivity and Born charges with their ground state (6 atoms, 243 k-points, 1,125-point k-mesh for the density and further k-points of its own for the field's response): 39 s on 16 vCPUs (AMD EPYC).", "pydefect, finite-size charge corrections, 13 runs: 2 to 4 s each on 4 vCPUs, summing to 35 s.", "Our DFT code, HSE06 single point of the perfect supercell for the step to the valence-band top (54 atoms, 1 k-point): 28 s on 16 vCPUs (Intel Xeon).", "Our DFT code, HSE06 single point with band edges for the step to the valence-band top (6 atoms, 192 k-points): 9 s on 16 vCPUs (Intel Xeon).", "Its runs, timed or not, include those on the perfect crystal, and the semilocal search for the defect's structures."]}}